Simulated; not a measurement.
{"formula": "NbCrSi", "space_group": "P-62m", "property": "magnetic moments under pressure", "method": {"name": "r²SCAN, from cells of slightly less and more volume with the shape and atoms relaxed, at 0 K", "program": "dft", "known_error": "In our tests of r²SCAN on three strongly magnetic metals, the net moment's fall with pressure was within 12% of the measured one in two of them, but three times too small in YFe₂, and in 29 crystals whose d ln m/d ln V was 1 or more, another meta-GGA found no magnetic order in half, and typically differed by a factor of two in the rest."}, "notes": ["r²SCAN can give V, Cr or Mn moments that are too large, or that the real metal lacks, and may then make it far too soft. In one test, on ten metals in which a third or more of the atoms were of those elements and had at least 1 μB, three bulk moduli were 24 to 43% below the measured ones, and the rest within 18%.", "The remaining notes are on the crystal's structure and ground state.", "r²SCAN puts the magnetic metals Cr, Fe and Co too low in energy beside many of their compounds, so one that has been made can seem unstable, most of all where that element is among its competing phases.", "r²SCAN can give a metal moments that are too large, or that the real one lacks, and can choose the wrong order."], "caution": "The crystal's structure or ground state is in some doubt; see the notes after the results.", "structure": {"cell": {"a": 6.467, "c": 3.647}, "sites": [["Nb", "3f", 0.4158, 0, 0], ["Cr", "3g", 0.7553, 0, 0.5], ["Si", "1a", 0, 0, 0], ["Si", "2d", "1/3", "2/3", 0.5]], "relaxed_in": "r²SCAN", "starting_structure": "a calculated one from the Materials Project"}, "values": {"log_moment_slope_with_log_volume": 1.84, "hydrostatic_bulk_modulus_GPa": 172}, "ground_state": {"method": "r²SCAN", "program": "dft", "energy_above_hull_meV_per_atom": 29, "magnetic_order": "ferromagnetic"}, "notes_on_the_results": {"notes": ["With 2% less and more volume (steps of 0.02 in ln V), and the shape and atoms relaxed, in the same magnetic order, the pressure changes by +3.60 and −3.28 GPa, which is a bulk modulus of 172 GPa. Each 1% of volume changes a by 0.33% and c by 0.34%.", "The integral of the spin density's size, which is 1.08 μB per atom, changes by −3.61% when squeezed and by +3.76% when stretched, so d ln m/d ln V is 1.84. The net moment changes by −0.045 and +0.041 μB per formula unit.", "The remaining notes are on the crystal's structure and ground state.", "The crystal lies 29 meV per atom above another structure of this formula, one from our own calculations in space group Pnma."]}, "run_times": {"this_property": ["r²SCAN relaxation in a fixed cell, 7 runs (9 atoms, 896 k-points, spin-polarised): from 18 s (2 steps) to 33 s (4 steps) on 16 vCPUs (AMD EPYC), summing to 3.0 min."]}}